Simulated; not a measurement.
{"formula": "AuIn2", "space_group": "Fm-3m", "property": "relaxed structure and formation energy", "method": {"name": "r²SCAN", "program": "our DFT code", "known_error": "On alloys and other crystals with few anions or none in our tests, it missed measured formation enthalpies by 0.05 eV per atom and volumes by 1.5% on average."}, "notes": ["A learned potential took the relaxation's first steps, and DFT finished it. No distortion of lower symmetry was looked for, except any that an order of spins or orbitals brings, so the crystal may be unstable against one.", "The values with spin–orbit coupling rest on a further run, with no atom moved. All the others leave it out. In our tests on six compounds, our DFT code and VASP differed by 0.01 eV per atom on average in the coupling's effect on the formation energy.", "The hull is built from a list of measured and predicted phases of these elements, in the same method. Most of those were relaxed by a learned potential and then loosely by DFT, which in a few left the potential's cell as it was.", "In our tests the cohesive energies of 22 transition metals missed by 0.4 eV per atom on average, and a compound carries its elements' errors in proportion.", "The states at the Fermi level are averaged over about 0.1 eV.", "The formation energy is relative to fcc Au and tetragonal In."], "structure": {"cell": {"a": 6.571}, "sites": [["Au", "4a", 0, 0, 0], ["In", "8c", 0.25, 0.25, 0.25]], "relaxed_in": "r²SCAN", "before_relaxation": {"source": "a measured one from the Crystallography Open Database", "space_group": "Fm-3m", "cell": {"a": 6.502}, "sites": [["Au", "4a", 0, 0, 0], ["In", "8c", 0.25, 0.25, 0.25]]}}, "values": {"formation_energy_eV_per_atom": -0.312, "energy_above_hull_meV_per_atom": 0, "cohesive_energy_eV_per_atom": 3.05, "band_gap_eV": 0.0, "states_at_fermi_level_per_eV_per_atom": 0.33, "unenhanced_sommerfeld_coefficient_mJ_per_K2_per_mol_of_atoms": 0.77, "density_g_per_cm3": 9.99, "volume_Å3_per_atom": 23.65, "magnetic_order": "none", "formation_energy_with_spin_orbit_eV_per_atom": -0.33, "band_gap_with_spin_orbit_eV": 0.0, "states_at_fermi_level_with_spin_orbit_per_eV_per_atom": 0.32, "dimensions_of_bonding": 3, "is_polar": false, "nearest_neighbours_Å": {"Au–In": 2.85}, "neighbours": {"Au": "8 In at 2.85 Å [cube]", "In": "4 Au at 2.85 Å and 6 In at 3.29 Å"}, "lowest_mixture_of_other_formulas": [{"formula": "Au2In3", "space_group": "P6_3/mmc", "share_of_atoms": 0.667, "formation_energy_eV_per_atom": -0.297, "structure_is_from": "Alexandria"}, {"formula": "AuIn4", "space_group": "Ccce", "share_of_atoms": 0.333, "formation_energy_eV_per_atom": -0.163, "structure_is_from": "Alexandria"}], "energy_above_that_mixture_meV_per_atom": -60}, "measured": ["Measured at an unlisted temperature: a = 6.502 Å (Wyckoff, Crystal Structures, volume 1, 1963; COD 9009001). The relaxed volume is 3.2% larger.", "The measured melting point is 817 K (quoted by Longo, thesis, 1968).", "The measured resistivity is 8 μΩ cm, at 295 K (quoted by Longo, thesis, 1968).", "The measured superconducting critical temperature is 0.207 K (quoted by Kulić, arXiv:cond-mat/0508276, 2005).", "Measured: Sommerfeld coefficient 1.05 mJ/(K²·mol of atoms).", "Measured: band gap 0 eV (a metal, no gap).", "Measured: density 10.3 g/cm³.", "Measured: formation enthalpy -18 kcal/mol (298.15 K).", "Measured: formation enthalpy -18 kcal/mol, or -0.26 eV/atom (298.15 K).", "Measured: volume 22.91 Å³/atom (diffraction)."], "notes_on_the_results": {"notes": ["Learned potentials relaxed some other structures of this formula and put them higher, and DFT didn't calculate them. The nearest is in space group I4/mcm, and is estimated to lie about 130 meV per atom higher.", "The relaxed crystal is itself among the listed phases, one from the Materials Project, and the Materials Project or the COD lists a sample in its space group.", "No lower state came from starting with parallel spins."]}, "run_times": {"relaxation_and_ground_state": ["Our DFT code, r²SCAN single point, 4 runs (3 atoms): from 2 s (432 k-points, light settings) to 5 s (5×5×5 k-mesh, spin-polarised) on 4 vCPUs, summing to 12 s.", "Our DFT code, r²SCAN relaxation, 2 runs (3 atoms): 8 s (8×8×8 k-mesh, 2 steps) and 11 s (14×14×14 k-mesh, 4 steps) on 4 vCPUs (AMD EPYC).", "Our DFT code, r²SCAN single point with band energies (3 atoms, 9×9×9 k-mesh, bands at 108 k-points): 3 s on 4 vCPUs (AMD EPYC).", "Our DFT code, r²SCAN single point with density of states (3 atoms, 2,000 k-points): 8 s on 4 vCPUs (AMD EPYC).", "Our DFT code, r²SCAN+SOC single point with density of states (3 atoms, 2,000 k-points): 6 s on 16 vCPUs (AMD EPYC).", "Together these used 4.4 vCPU-minutes."]}}